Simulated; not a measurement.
{"formula": "MgSiO3", "space_group": "Cmcm", "property": "Seebeck coefficient against doping and temperature", "of": {"carriers": "holes"}, "method": {"name": "Boltzmann equation at a constant relaxation time, on HSE06's bands with spin–orbit coupling, as our own script fitted them to its levels and r²SCAN's", "program": "The DFT code and BoltzTraP2 26.3.1", "known_error": "In our only tests with gaps over 1 eV in r²SCAN, on three oxides and TiCoSb, whose gaps reach 2.2 eV, it fell short of all 14 measured coefficients, typically by a third."}, "notes": ["BoltzTraP2 interpolated the bands from 529 k-points that symmetry leaves distinct, and misses further points near the edges by about 1 meV.", "Each mass is that of one parabolic band with as many holes and the same conductivity or Seebeck coefficient.", "The values without an axis are for grains of all orientations side by side.", "While one sign of carrier conducts, the coefficient depends on how the relaxation time changes with energy, and not on its length. The second set of values has scattering in proportion to the density of states, which in doped crystals missed measurements by more, nearly always falling short, and sometimes had the wrong sign.", "Doping only moves the Fermi level in the static crystal's bands, which is crude at 10²¹ per cm³. Phonon drag and polarons are left out, and whether the crystal can be so doped or so heated isn't calculated.", "The remaining notes are on the crystal's structure and ground state.", "The gap in r²SCAN is typically 20 to 30% too narrow, by our tests."], "caution": "Some of these results are doubtful; see the notes after them.", "structure": {"cell": {"a": 2.685, "b": 9.093, "c": 6.656}, "sites": [["Mg", "4c", 0, 0.2601, 0.25], ["Si", "4a", 0, 0, 0], ["O", "4c", 0, 0.9272, 0.25], ["O", "8f", 0, 0.3739, 0.5557]], "relaxed_in": "r²SCAN", "starting_structure": "a calculated one from the Materials Project"}, "values": {"net_doping_per_cm3": [1e+18, 1e+19, 1e+20, 1e+21], "seebeck_coefficient_microvolt_per_K": {"300 K": [742, 544, 350, 177], "600 K": [852, 654, 456, 264], "900 K": [896, 698, 499, 302]}, "seebeck_coefficient_with_scattering_by_density_of_states_microvolt_per_K": {"300 K": [623, 427, 244, 116], "600 K": [771, 573, 378, 200], "900 K": [842, 644, 446, 256]}, "seebeck_coefficient_by_axis_microvolt_per_K": {"a": {"300 K": [740, 542, 346, 165], "600 K": [832, 634, 436, 242], "900 K": [874, 676, 478, 281]}, "b": {"300 K": [674, 476, 284, 123], "600 K": [811, 613, 416, 236], "900 K": [887, 689, 491, 300]}, "c": {"300 K": [758, 560, 367, 194], "600 K": [871, 673, 475, 281], "900 K": [910, 711, 513, 315]}}, "conductivity_over_relaxation_time_1e18_per_ohm_m_s": {"300 K": [0.011, 0.11, 1.1, 11], "600 K": [0.011, 0.11, 1.1, 11], "900 K": [0.011, 0.11, 1.1, 11]}, "conductivity_over_relaxation_time_by_axis_1e18_per_ohm_m_s": {"a": {"300 K": [0.014, 0.14, 1.4, 14], "600 K": [0.013, 0.13, 1.3, 13], "900 K": [0.011, 0.11, 1.1, 11]}, "b": {"300 K": [0.0032, 0.032, 0.3, 2.2], "600 K": [0.002, 0.02, 0.2, 1.8], "900 K": [0.0018, 0.018, 0.18, 1.7]}, "c": {"300 K": [0.015, 0.15, 1.5, 16], "600 K": [0.018, 0.18, 1.8, 19], "900 K": [0.019, 0.19, 1.9, 20]}}, "fermi_level_below_the_valence_band_top_eV": {"300 K": [-0.14, -0.08, -0.02, 0.06], "600 K": [-0.36, -0.24, -0.12, 0.01], "900 K": [-0.59, -0.42, -0.24, -0.05]}, "conductivity_mass_in_electron_masses": {"300 K": [2.6, 2.6, 2.6, 2.6], "600 K": [2.6, 2.6, 2.6, 2.5], "900 K": [2.6, 2.6, 2.6, 2.6]}, "seebeck_mass_in_electron_masses": {"300 K": [6.9, 6.9, 7.0, 7.8], "600 K": [8.0, 8.0, 8.1, 8.2], "900 K": [7.5, 7.5, 7.5, 7.5]}, "highest_power_factor_over_relaxation_time_1e10_W_per_m_K2_s": {"300 K": 33, "600 K": 77, "900 K": 99}, "doping_at_that_power_factor_per_cm3": {"300 K": 1e+21, "600 K": 1e+21, "900 K": 1e+21}, "seebeck_coefficient_at_that_power_factor_microvolt_per_K": {"300 K": 177, "600 K": 264, "900 K": 302}, "gap_of_these_bands_eV": 7.02}, "ground_state": {"method": "r²SCAN", "program": "dft", "energy_above_hull_meV_per_atom": 246, "magnetic_order": "none"}, "notes_on_the_results": {"notes": ["The bands are r²SCAN's, corrected by a fit to HSE06's own levels at 63 k-points. Near the edges the fit misses a point that is left out of it by about 5 meV, on average.", "The bands have a gap of 7.02 eV, against a gap of 6.01 eV in r²SCAN with spin–orbit coupling.", "Within 0.3 eV of their top, the valence bands have maxima at Γ (one valley), at Γ (one valley, 0.03 eV lower), at a point near k = (0.41, 0.01, 0.4) (4 valleys, 0.14 eV lower) and at a point near k = (0.25, 0, 0.5) (2 valleys, 0.20 eV lower). Here k is in the reciprocal axes of the conventional cell. Valleys with a barrier of under 15 meV between them count as one.", "The highest power factor is sought among the dopings of 10¹⁷ to 10²¹ per cm³ that give the coefficient the carriers' own sign, and leave the Fermi level within 0.5 eV of the gap. At 300, 600 and 900 K it is still rising at one of those limits.", "The remaining notes are on the crystal's structure and ground state.", "The crystal lies 246 meV per atom above another structure of this formula, a measured one (COD 1548551) in space group P2_1/c."]}, "run_times": {"this_property": ["r²SCAN+SOC single point with band energies, 5 runs (10 atoms, 120 k-points): from 9 s (bands at 20 k-points) to 22 s (bands at 204 k-points) on 16 vCPUs (Intel Xeon), summing to 79 s.", "r²SCAN+SOC single point with band energies, 2 runs (10 atoms, 120 k-points): 14 s (bands at 11 k-points) and 16 s (bands at 7 k-points) on 4 vCPUs (Intel Xeon).", "Gaussian-process model of a hybrid's correction to the bands, 3 runs: 1 to 2 s each on 4 vCPUs (AMD EPYC), summing to 5 s.", "HSE06+SOC single point with band energies, 2 runs (10 atoms, 81 k-points, light settings): 59 s (bands at 19 k-points) and 70 s (bands at 24 k-points) on 16 vCPUs (Intel Xeon).", "BoltzTraP2, band interpolation and Boltzmann transport (10 atoms, 7 bands, 529 irreducible k-points): 7 s on 4 vCPUs (AMD EPYC).", "BoltzTraP2, band interpolation and search for valleys (10 atoms, 7 bands, 529 irreducible k-points): 4 s on 4 vCPUs (AMD EPYC).", "Together these used 59 vCPU-minutes."]}}